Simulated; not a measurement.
{"series": "Re through sheets with one chalcogen vacancy in the upper face", "what_changes": "the sheet", "about": "These values are gathered from the members' own records, and the series may have further members that aren't given here. A pair of members is compared in the methods that have both. The methods disagree on it if two put it in opposite orders, each by more than any stated margin, and it's otherwise too close to tell if one is within that margin. Signs are counted likewise. A percentage is null where the mean size is within the margin. Agreement between methods doesn't show that they're right.", "quantities": [{"quantity": "the barrier for one neutral atom to pass through, from where it lands on the upper face (0 where it falls into the opening; a low one can hide a deep trap, as it leaves out the energy to get away), in eV"}, {"quantity": "the atom's binding energy in the deepest minimum that was found at the opening with the sheet's atoms in their places, from the free atom (positive where it binds), in eV", "methods_and_checks": ["Plane-wave PAW DFT in our DFT code, on a neutral, free-standing sheet. r²SCAN+rVV10 (in TaS₂ and NbS₂, rev-vdW-DF2) relaxed the minima and paths, which the learned potential PET-MAD-S 1.6 proposed, and the other functionals are single points at its structures. The barriers are unchecked, as we found no measured one for a metal's passage through a known opening. Against related measurements, mostly on supported sheets or bulk crystals, r²SCAN+rVV10 missed two of our marks. Taking a top under the free atom's energy plus 0.3 eV as passable, it gave 4 of 5 reported outcomes (3 of them inferred with DFT's help), but not the only one that was blocked, Au at bilayer silica. For K on graphene it gave a binding 46% (0.46 eV) stronger, and a height just over 7% lower, than those on graphite, against marks of 25% and 7%. It met our marks on 6 bond lengths in graphene's holes (1.2% off on average; 4 are EXAFS fits of N-doped carbon powders) and on adatoms' sites and magnetism (5 of 6 right, but not Co's site). The search can miss a lower path or minimum. A second one, with other random starts and twice the effort, moved 5 of 58 random cases' barriers by over 0.1 eV: one down by 0.4 eV (53%), and four up by 8 to 14%. Another learned potential led DFT to a barrier over 0.1 eV lower in 2 of 27 (by 4 to 5%), and to such a deeper minimum in 1 of 28 (by 7% of its binding). Cells about twice as large moved 10 barriers by 0.05 eV on average (1.5% of their mean, but 45% of the smallest), and their binding energies by up to 7%, though the cases that depend most on the k-mesh weren't among them. In 4 cases VASP, on the same structures, differed by up to 0.02 eV in the barrier (at most 8%) and up to 0.13 eV in the binding energy (29% of that one)."], "members": [{"member": "monolayer 1H-MoSe₂", "note": "The top is a crossing of two electronic states, and not a smooth saddle. Other functionals would put that crossing elsewhere, so their single points there are probably too low.", "r²SCAN+rVV10": 4.93, "HSE06+rVV10": 4.9, "rev-vdW-DF2": 4.83, "RPBE": 3.81}, {"member": "monolayer 1H-MoS₂", "note": "In r²SCAN+rVV10 a minimum with an atom of the sheet out of its place lies 0.17 eV deeper.", "r²SCAN+rVV10": 4.71, "HSE06+rVV10": 4.71, "rev-vdW-DF2": 4.6, "RPBE": 3.61}, {"member": "monolayer 1H-MoTe₂", "note": "The top is a crossing of two electronic states, and not a smooth saddle. Other functionals would put that crossing elsewhere, so their single points there are probably too low.", "r²SCAN+rVV10": 5.95, "HSE06+rVV10": 5.85, "rev-vdW-DF2": 6.07, "RPBE": 4.96}, {"member": "monolayer 1H-NbS₂", "rev-vdW-DF2": 5.93, "r²SCAN+rVV10": 5.64, "RPBE": 4.83}, {"member": "monolayer 1H-TaS₂", "rev-vdW-DF2": 5.64, "r²SCAN+rVV10": 5.32, "RPBE": 4.53}, {"member": "monolayer 1H-WSe₂", "r²SCAN+rVV10": 4.93, "HSE06+rVV10": 4.83, "rev-vdW-DF2": 4.81, "RPBE": 3.78}, {"member": "monolayer 1H-WS₂", "r²SCAN+rVV10": 4.67, "HSE06+rVV10": 4.6, "rev-vdW-DF2": 4.53, "RPBE": 3.52}, {"member": "monolayer 1T-HfSe₂", "r²SCAN+rVV10": 4.78, "HSE06+rVV10": 4.59, "rev-vdW-DF2": 4.91, "RPBE": 4.01}, {"member": "monolayer 1T-HfS₂", "r²SCAN+rVV10": 4.91, "HSE06+rVV10": 4.76, "rev-vdW-DF2": 4.97, "RPBE": 4.05}, {"member": "monolayer 1T-PtSe₂", "note": "In r²SCAN+rVV10 a minimum with an atom of the sheet out of its place lies 1.29 eV deeper.", "r²SCAN+rVV10": 5.48, "HSE06+rVV10": 5.28, "rev-vdW-DF2": 5.04, "RPBE": 4.04}, {"member": "monolayer 1T-PtS₂", "note": "In r²SCAN+rVV10 a minimum with an atom of the sheet out of its place lies 1.88 eV deeper. In r²SCAN+rVV10 a minimum away from the opening lies 0.13 eV deeper. The program couldn't confirm that the top is a first-order saddle.", "r²SCAN+rVV10": 5.16, "HSE06+rVV10": 5.01, "rev-vdW-DF2": 4.7, "RPBE": 3.7}, {"member": "monolayer 1T-SnS₂", "note": "In r²SCAN+rVV10 a minimum with an atom of the sheet out of its place lies 2.31 eV deeper.", "r²SCAN+rVV10": 5.66, "HSE06+rVV10": 5.05, "rev-vdW-DF2": 6.15, "RPBE": 5.11}, {"member": "monolayer 1T-TiS₂", "r²SCAN+rVV10": 5.45, "HSE06+rVV10": 5.16, "rev-vdW-DF2": 5.82, "RPBE": 4.86}, {"member": "monolayer 1T-ZrS₂", "r²SCAN+rVV10": 5.21, "HSE06+rVV10": 5.04, "rev-vdW-DF2": 5.29, "RPBE": 4.37}, {"member": "monolayer GaS", "note": "The top is a crossing of two electronic states, and not a smooth saddle. Other functionals would put that crossing elsewhere, so their single points there are probably too low.", "r²SCAN+rVV10": 6.51, "HSE06+rVV10": 6.4, "rev-vdW-DF2": 6.33, "RPBE": 5.38}, {"member": "monolayer InSe", "r²SCAN+rVV10": 5.7, "HSE06+rVV10": 5.58, "rev-vdW-DF2": 5.57, "RPBE": 4.65}], "agreement": {"margin": 0.1, "all methods": {"on_each_member's_sign": {"agree": 16, "disagree": 0}, "on_each_pair's_order": {"agree": 87, "disagree": 16, "too_close_to_tell": 17}}, "rev-vdW-DF2 against r²SCAN+rVV10": {"on_each_member's_sign": {"agree": 16, "disagree": 0}, "on_each_pair's_order": {"agree": 96, "disagree": 7, "too_close_to_tell": 17}, "mean_difference": 0.0112, "mean_absolute_difference_as_percent_of_the_mean_size": 4.2, "mean_absolute_difference_in_changes_between_members_as_percent_of_their_mean_size": 54.7}, "RPBE against r²SCAN+rVV10": {"on_each_member's_sign": {"agree": 16, "disagree": 0}, "on_each_pair's_order": {"agree": 94, "disagree": 9, "too_close_to_tell": 17}, "mean_difference": -0.988, "mean_absolute_difference_as_percent_of_the_mean_size": 18.6, "mean_absolute_difference_in_changes_between_members_as_percent_of_their_mean_size": 52.7}, "HSE06+rVV10 against r²SCAN+rVV10": {"on_each_member's_sign": {"agree": 14, "disagree": 0}, "on_each_pair's_order": {"agree": 77, "disagree": 2, "too_close_to_tell": 12}, "mean_difference": -0.164, "mean_absolute_difference_as_percent_of_the_mean_size": 3.1, "mean_absolute_difference_in_changes_between_members_as_percent_of_their_mean_size": 23.6}}}]}